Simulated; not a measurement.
{"formula": "C12H4Br4O2", "space_group": "P2_1/c", "property": "effective masses", "method": {"name": "r²SCAN+rVV10 without spin–orbit coupling or phonons, as the bare bands' conductivity masses, averaged over each edge's carriers at 300 K", "program": "The DFT code and BoltzTraP2 26.3.1", "known_error": "We have no test on crystals of molecules or on bands as narrow as its electrons', whose masses depend strongly on the functional, and whose real carriers often hop as small polarons."}, "notes": ["A carrier's mass is the harmonic mean over directions.", "The distance to the next band is the least at one k-point, among the states within 0.1 eV of the edge.", "A density-of-states mass gives the effective density of states at 300 K, and can lie under the conductivity mass where a band isn't parabolic.", "Coordinates of k are in the reciprocal axes of the conventional cell."], "caution": "The crystal's structure or ground state is in some doubt; see the notes after the results.", "values": {"electron_mass_mₑ": 11, "electron_masses_by_direction_mₑ": {"at 2° from the normal to the bc plane": 6.3, "along b": 17, "at 2° from c": 20}, "electron_density_of_states_mass_mₑ": 6.7, "effective_density_of_conduction_states_at_300_K_per_cm3": 4.4e+20, "conduction_bottom_at": "Γ", "distance_to_the_next_conduction_band_eV": 0.0, "hole_mass_mₑ": 2.7, "hole_masses_by_direction_mₑ": {"along a": 1.7, "along b": 2.3, "normal to the ab plane": 14}, "hole_density_of_states_mass_mₑ": 4.1, "effective_density_of_valence_states_at_300_K_per_cm3": 2.1e+20, "valence_top_at": "near k = (0.5, 0.44, 0)", "distance_to_the_next_valence_band_eV": 0.0}, "structure": {"cell": {"a": 4.842, "b": 10.615, "c": 12.567, "beta": 104.23}, "sites": [["C", "4e", 0.0252, 0.0338, 0.3545], ["C", "4e", 0.0571, 0.5417, 0.0436], ["C", "4e", 0.0717, 0.618, 0.2268], ["C", "4e", 0.2556, 0.6385, 0.0325], ["C", "4e", 0.2688, 0.7207, 0.2189], ["C", "4e", 0.3548, 0.7216, 0.1147], ["H", "4e", 0.1685, 0.5394, 0.8414], ["H", "4e", 0.3222, 0.6492, 0.957], ["O", "4e", 0.3532, 0.7015, 0.7916], ["Br", "4e", 0.056, 0.1113, 0.1436], ["Br", "4e", 0.3947, 0.1486, 0.9015]], "relaxed_in": "r²SCAN+rVV10", "starting_structure": "a measured one from the Crystallography Open Database"}, "ground_state": {"method": "r²SCAN+rVV10", "program": "dft", "energy_above_hull_meV_per_atom": 312, "magnetic_order": "none"}, "notes_on_the_results": {"notes": ["The interpolation failed our checks on a uniform k-mesh of 90 points, so these masses are from one of 240, with any finer points near the band edges.", "The remaining notes are on the crystal's structure and ground state.", "In our tests on crystals of molecules, so narrow a gap in r²SCAN+rVV10 was typically 25 to 40% narrower than HSE06's, which may itself be too narrow."]}, "run_times": {"this_property": ["r²SCAN+rVV10 single point with band energies, 13 runs (44 atoms, 20 k-points): from 4 s (bands at 1 k-point) to 48 s (bands at 610 k-points) on 16 vCPUs, summing to 5.9 min.", "BoltzTraP2, band interpolation and Boltzmann transport (44 atoms, 6 bands, 297 irreducible k-points): 4 s on 4 vCPUs (AMD EPYC).", "BoltzTraP2, band interpolation and Boltzmann transport (44 atoms, 6 bands, 1,216 irreducible k-points): 43 s on 32 vCPUs (Intel Xeon).", "Together these used 2.0 vCPU-hours."]}}